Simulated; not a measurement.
{"subject": "InGaZnO₄ with Mn on 11.1% of the Zn sites (1.4×10²¹ cm⁻³)", "series": ["Dopants on 11.1% of the Zn sites of InGaZnO₄ (1.4×10²¹ cm⁻³)", "Mn on Zn in InGaZnO₄"], "host": {"name": "InGaZnO₄", "space_group": "R3m", "conventional_vectors_ang": {"a": [-1.655, 2.867, 0.0], "b": [3.311, 0.0, 0.0], "c": [0.0, 0.0, -25.765]}, "about": "Its lattice was relaxed beforehand in our DFT code, with r²SCAN. It's a crystal with its Ga and Zn in separate layers. Real IGZO has those mixed, and in transistors is mostly amorphous.", "conduction_edge_at": "Γ", "valence_edge_at": "0.33 of the way from Γ to Z"}, "cell": {"about": "One neutral dopant in a periodic cell with the undoped lattice, so the dopants form an ordered array, all of them substitutional, with no pairs, clusters or compensating defects. It doesn't show whether so much can be dissolved, or how much of it would be active in a real sample. In particular, one neutral dopant can't form a negative DX centre by taking another's electron.", "formula": "Zn8In9Ga9O36Mn", "nearest_dopants_apart_ang": 9.9, "vectors_ang": [[-4.966, 8.601, 0.0], [9.932, 0.0, 0.0], [4.966, -0.956, -8.588]]}, "structure": {"method": "r²SCAN in VASP 6.6.1 (our patched build), on a k-mesh of 3×3×3, through Γ, with our own optimiser. PBEsol first relaxed 7 starts with no symmetry in a cell of 63 atoms: the dopant on its site, with its neighbours moved out or in, with a bond broken in either of two ways, and shaken. r²SCAN then relaxed the lowest few there, each with the symmetry that it nearly had, and the best once more with no symmetry and a bond stretched. That search was repeated in a cell of 28 atoms, where free electrons cost more, and its best form, if new, was tried too. A form with less symmetry is taken only if it's lower by about 0.03 eV. In r²SCAN, a dopant whose valence differs from the replaced atom's began with a moment, and unless one is given lost it, or was lower without it. A hybrid's own relaxation, which wasn't run, might trap a carrier that this leaves free.", "known_error": "The search can miss a lower form for a dopant with two or more spare electrons. ", "site": "Zn site, beside 4 O", "point_group": "m", "dopant's_move_ang": 0.03, "bonds_ang": ["O 2.021", "O 2.059", "O 2.059", "O 2.059"], "moment_bohr_magnetons": 4.98, "the_replaced_atom's_bonds_ang": ["O 1.969", "O 1.993", "O 1.993", "O 1.993"], "atoms_near_the_dopant_ang": ["Mn 0.000 0.000 0.000", "O 0.000 0.000 -2.021", "O 0.000 1.984 0.552", "O -1.719 -0.988 0.554", "O 1.719 -0.988 0.554", "O 0.000 0.004 2.417", "Ga -1.668 -0.960 2.514", "Ga 1.668 -0.960 2.514", "Ga 0.000 1.930 2.513", "Zn 1.663 -2.878 -0.033", "Zn -1.663 -2.878 -0.033", "Zn 3.325 0.008 -0.031", "Zn -3.325 0.008 -0.031", "Zn -1.665 2.883 -0.030", "Zn 1.665 2.883 -0.030", "In 0.000 1.918 -3.057", "In -1.657 -0.952 -3.074", "In 1.657 -0.952 -3.074", "O 0.000 -3.817 0.536", "O 3.310 1.914 0.540", "O -3.310 1.914 0.540", "O 3.307 0.005 -1.998", "O -3.307 0.005 -1.998", "O 1.659 -2.859 -2.001", "O -1.659 -2.859 -2.001", "O -1.658 2.872 -1.997", "O 1.658 2.872 -1.997", "O -1.653 -2.872 2.512", "O 1.653 -2.872 2.512", "O 1.662 2.874 2.509", "O -1.662 2.874 2.509", "O 3.316 0.010 2.516", "O -3.316 0.010 2.516"], "notes": ["This cell's shape keeps only a mirror of the crystal's symmetry."]}, "lattice_strain": {"method": "r²SCAN in VASP 6.6.1 (our patched build): the doped cell's stress, less the undoped cell's and corrected for the plane waves' cutoff and the forces left on its atoms, over the host's stiffness. This is the strain that would free the cell, to first order, averaged over the dopant's orientations. It includes the free carriers' own effect. The bands below are at the undoped lattice, and the gap's further change is the undoped host's under this strain, in r²SCAN.", "known_error": "Against measured lattices, for 17 dopants in Si, Ge, diamond, GaAs, GaSb and two oxides, the median error in the strain over the dopants' density was 0.25 Å³, or 9%, with every sign right, which passed our check. In those oxides, Nb's in SrTiO₃ was 1% too large, and Sn's in In₂O₃ 37% too small. It has no layered host.", "mean_linear_strain_percent": 0.124, "by_axis_percent": {"across c": 0.122, "along c": 0.129}, "linear_strain_over_the_dopants'_density_ang3": 0.91, "gap's_further_change_eV": -0.015}, "bands": {"method": "Each method is a self-consistent run in VASP 6.6.1 (our patched build) on the structure above, with a Gaussian smearing of 0.08 eV and no spin–orbit coupling. Our own script unfolds its orbitals by projecting them on the host's Bloch states. A doped cell's band edge is where most of the weight of the host's edge state has gone, so the dopant's own states may lie in the gap beyond it. Where the dopant splits degenerate states, an edge or valley is the mean of those that fold onto one k-point of the cell. Changes are from the same cell with no dopant, and an edge's own shift is against the mean potential at the cores of the host's atoms beyond the dopant's neighbours. A share on an atom is that of the weight within all the atoms' spheres. Carriers count as free where over half of their orbital (or 35%, if that gives a whole number of them) lies on the host's few states nearest the edge, or nearly all on its nearest dozen, and the edge itself holds some. Two filled orbitals that share one such state evenly count as one. The plane waves reach 430 eV, with the PAW files Ga_d_GW, In_d_GW, Mn_pv, O_GW and Zn_GW. The array folds host states near the conduction edge onto each other, and the dopant's self-consistent potential mixes them. The scattering potential is the root-mean-square matrix element between those that first become nearly level, about 1.51 eV from the edge and 0.73 Å⁻¹ apart, times the cell's volume. Where a second band is nearly level at the same wavevector, the mean includes the element with it too, which may be zero by symmetry. In the Born approximation the rate of scattering between them goes as its square. It isn't a mobility, and says nothing of scattering between other states. It's left out where the dopant mixes them strongly with further levels. Levels are from the doped cell's valence edge, and their ranges are over the k-points that were run. The dopant's own are the states with over a quarter of their weight on it, within the energies that were looked at. For these levels, an edge that isn't well defined is taken as the undoped cell's, aligned by the potential at the cores, or, in a cell with no free carriers or partly filled band, as its lowest empty level, if that is higher.", "known_error": "Which of a dopant's carriers are bound, and its own levels, weren't checked against measurements, and one dopant in a cell can't be a mixture of charge states. Mo on 6.25% of In₂O₃'s In sites has no free electrons here in HSE06, though measured Mo-doped films have 2 to 5×10²⁰ cm⁻³. In our tests on F in ZnO and Al in Si, a cutoff of 620 eV with finer grids moved the meta-GGAs' change of gap, Fermi level and mass by at most 1%. For Al in 54 atoms of Si, a finer k-mesh moved HSE06's by 3%, 1% and under 1%. The array's shape matters. For 147 dopants in two shapes of cell, scaled to one concentration, r²SCAN's change of gap differed by a median of 0.012 eV (28% of it), and for one in ten by over 0.04 eV, or more than its own size. ", "HSE06, a screened hybrid": {"k_mesh": "2×2×2, shifted off Γ", "spin": "It was started with a moment, and the array's moments are all parallel. An edge's level is the two spins' mean.", "outcome": "It gives no free carriers.", "moment_bohr_magnetons": {"cell": 5.0, "in_the_dopant's_sphere": 4.53, "in_its_neighbours'": 0.14}, "undoped_gap_eV": 2.995, "conduction_edge": {"shift_eV": 0.03, "weight_kept_percent": 99, "on_the_dopant_percent": 0.8, "minority_spin_over_majority_eV": 0.028}, "valence_edge": {"note": "It isn't well defined, since the dopant spreads its weight over levels that lie well apart.", "split_in_the_majority_spin_between": [{"shift_eV": -0.197, "weight_percent": 50}, {"shift_eV": 1.073, "weight_percent": 34}]}, "gap_between_the_cell's_filled_and_empty_bands_at_the_k_points_run_eV": 1.546, "conduction_band_at_the_level_that_one_electron_for_each_dopant_would_reach": {"slope_over_the_undoped_band's": 1.0, "with_only_the_seven_nearest_put_down_to_the_array": 1.0, "with_the_array's_own_slowing": 0.99, "weight_kept_percent": 99, "on_the_dopant_percent": 0.6, "mostly_in_its_shell": "s", "on_the_replaced_atom_when_undoped_percent": 0.9}, "scattering_potential_for_electrons_eV_ang3": 13.0, "impurity_bands_in_the_gap": [{"spin": "majority", "mean_eV": 0.19, "range_eV": [0.16, 0.22], "filled_percent": 100, "on_the_dopant_percent": 56, "on_its_neighbours_percent": 22, "can_hold_electrons": 2}, {"spin": "majority", "mean_eV": 1.01, "range_eV": [0.93, 1.07], "filled_percent": 100, "on_the_dopant_percent": 60, "on_its_neighbours_percent": 28, "can_hold_electrons": 2}, {"spin": "majority", "mean_eV": 1.43, "range_eV": [1.42, 1.46], "filled_percent": 100, "on_the_dopant_percent": 62, "on_its_neighbours_percent": 22, "can_hold_electrons": 1}], "dopant's_own_levels": [{"shell": "d", "lies": "in the gap", "spin": "majority", "mean_eV": 0.19, "range_eV": [0.16, 0.22], "filled_percent": 100, "on_the_dopant_percent": 56}, {"shell": "d", "lies": "in the gap", "spin": "majority", "mean_eV": 1.01, "range_eV": [0.95, 1.05], "filled_percent": 100, "on_the_dopant_percent": 60}, {"shell": "d", "lies": "in the gap", "spin": "majority", "mean_eV": 1.43, "range_eV": [1.42, 1.44], "filled_percent": 100, "on_the_dopant_percent": 62}], "energies_looked_at_eV": [-1.3, 6.5]}, "r²SCAN, a meta-GGA": {"k_mesh": "3×3×3, through Γ", "spin": "It was started with a moment, and the array's moments are all parallel. An edge's level is the two spins' mean.", "outcome": "It gives no free carriers.", "moment_bohr_magnetons": {"cell": 4.98, "in_the_dopant's_sphere": 4.44, "in_its_neighbours'": 0.17}, "undoped_gap_eV": 1.749, "conduction_edge": {"shift_eV": 0.041, "weight_kept_percent": 84, "on_the_dopant_percent": 7.1, "split_in_the_majority_spin_between": [{"shift_eV": -0.107, "weight_percent": 16}, {"shift_eV": 0.033, "weight_percent": 84}], "minority_spin_over_majority_eV": 0.015}, "valence_edge": {"note": "It isn't well defined, since the dopant spreads its weight over levels that lie well apart.", "split_in_the_majority_spin_between": [{"shift_eV": -0.195, "weight_percent": 62}, {"shift_eV": 1.252, "weight_percent": 28}]}, "gap_between_the_cell's_filled_and_empty_bands_at_the_k_points_run_eV": 0.107, "conduction_band_at_the_level_that_one_electron_for_each_dopant_would_reach": {"slope_over_the_undoped_band's": 0.99, "with_only_the_seven_nearest_put_down_to_the_array": 0.99, "with_the_array's_own_slowing": 0.99, "weight_kept_percent": 99, "on_the_dopant_percent": 0.8, "mostly_in_its_shell": "s", "on_the_replaced_atom_when_undoped_percent": 0.8}, "scattering_potential_for_electrons_eV_ang3": 14.0, "impurity_bands_in_the_gap": [{"spin": "majority", "mean_eV": 0.42, "range_eV": [0.4, 0.45], "filled_percent": 100, "on_the_dopant_percent": 73, "on_its_neighbours_percent": 15, "can_hold_electrons": 2}, {"spin": "majority", "mean_eV": 1.2, "range_eV": [1.13, 1.25], "filled_percent": 100, "on_the_dopant_percent": 68, "on_its_neighbours_percent": 22, "can_hold_electrons": 2}, {"spin": "majority", "mean_eV": 1.65, "range_eV": [1.6, 1.67], "filled_percent": 98, "on_the_dopant_percent": 70, "on_its_neighbours_percent": 17, "can_hold_electrons": 1}], "dopant's_own_levels": [{"shell": "d", "lies": "in the gap", "spin": "majority", "mean_eV": 0.42, "range_eV": [0.4, 0.45], "filled_percent": 100, "on_the_dopant_percent": 73}, {"shell": "d", "lies": "in the gap", "spin": "majority", "mean_eV": 1.2, "range_eV": [1.15, 1.25], "filled_percent": 100, "on_the_dopant_percent": 69}, {"shell": "d", "lies": "in the gap", "spin": "majority", "mean_eV": 1.65, "range_eV": [1.6, 1.67], "filled_percent": 98, "on_the_dopant_percent": 70}], "energies_looked_at_eV": [-1.3, 5.3]}, "TASK, a meta-GGA made for band gaps": {"k_mesh": "3×3×3, through Γ", "spin": "It was started with a moment, and the array's moments are all parallel. An edge's level is the two spins' mean.", "outcome": "It gives no free carriers.", "moment_bohr_magnetons": {"cell": 5.0, "in_the_dopant's_sphere": 4.56, "in_its_neighbours'": 0.09}, "undoped_gap_eV": 2.671, "conduction_edge": {"shift_eV": 0.035, "weight_kept_percent": 99, "on_the_dopant_percent": 0.8, "minority_spin_over_majority_eV": 0.055}, "valence_edge": {"note": "It isn't well defined, since the dopant spreads its weight over levels that lie well apart.", "split_in_the_majority_spin_between": [{"shift_eV": -0.22, "weight_percent": 58}, {"shift_eV": 1.116, "weight_percent": 32}]}, "gap_between_the_cell's_filled_and_empty_bands_at_the_k_points_run_eV": 1.124, "conduction_band_at_the_level_that_one_electron_for_each_dopant_would_reach": {"slope_over_the_undoped_band's": 0.99, "with_only_the_seven_nearest_put_down_to_the_array": 0.99, "with_the_array's_own_slowing": 0.99, "weight_kept_percent": 99, "on_the_dopant_percent": 0.5, "mostly_in_its_shell": "s", "on_the_replaced_atom_when_undoped_percent": 0.8}, "scattering_potential_for_electrons_eV_ang3": 19.0, "impurity_bands_in_the_gap": [{"spin": "majority", "mean_eV": 0.27, "range_eV": [0.24, 0.3], "filled_percent": 100, "on_the_dopant_percent": 68, "on_its_neighbours_percent": 17, "can_hold_electrons": 2}, {"spin": "majority", "mean_eV": 1.06, "range_eV": [1.0, 1.12], "filled_percent": 100, "on_the_dopant_percent": 65, "on_its_neighbours_percent": 25, "can_hold_electrons": 2}, {"spin": "majority", "mean_eV": 1.53, "range_eV": [1.5, 1.55], "filled_percent": 100, "on_the_dopant_percent": 69, "on_its_neighbours_percent": 19, "can_hold_electrons": 1}], "dopant's_own_levels": [{"shell": "d", "lies": "in the gap", "spin": "majority", "mean_eV": 0.27, "range_eV": [0.24, 0.3], "filled_percent": 100, "on_the_dopant_percent": 68}, {"shell": "d", "lies": "in the gap", "spin": "majority", "mean_eV": 1.06, "range_eV": [1.01, 1.12], "filled_percent": 100, "on_the_dopant_percent": 65}, {"shell": "d", "lies": "in the gap", "spin": "majority", "mean_eV": 1.53, "range_eV": [1.5, 1.55], "filled_percent": 100, "on_the_dopant_percent": 69}], "energies_looked_at_eV": [-1.2, 6.2]}, "LAK, a meta-GGA made for gaps and bonding": {"k_mesh": "3×3×3, through Γ", "spin": "It was started with a moment, and the array's moments are all parallel. An edge's level is the two spins' mean.", "outcome": "It gives no free carriers.", "moment_bohr_magnetons": {"cell": 5.0, "in_the_dopant's_sphere": 4.45, "in_its_neighbours'": 0.21}, "undoped_gap_eV": 1.981, "conduction_edge": {"shift_eV": 0.039, "weight_kept_percent": 96, "on_the_dopant_percent": 2.5, "minority_spin_over_majority_eV": 0.02}, "valence_edge": {"note": "It isn't well defined, since the dopant spreads its weight over levels that lie well apart.", "split_in_the_majority_spin_between": [{"shift_eV": -0.193, "weight_percent": 64}, {"shift_eV": 1.305, "weight_percent": 27}]}, "gap_between_the_cell's_filled_and_empty_bands_at_the_k_points_run_eV": 0.283, "conduction_band_at_the_level_that_one_electron_for_each_dopant_would_reach": {"slope_over_the_undoped_band's": 0.99, "with_only_the_seven_nearest_put_down_to_the_array": 0.99, "with_the_array's_own_slowing": 0.99, "weight_kept_percent": 99, "on_the_dopant_percent": 0.8, "mostly_in_its_shell": "s", "on_the_replaced_atom_when_undoped_percent": 0.9}, "scattering_potential_for_electrons_eV_ang3": 15.0, "impurity_bands_in_the_gap": [{"spin": "majority", "mean_eV": 0.51, "range_eV": [0.49, 0.54], "filled_percent": 100, "on_the_dopant_percent": 76, "on_its_neighbours_percent": 14, "can_hold_electrons": 2}, {"spin": "majority", "mean_eV": 1.25, "range_eV": [1.19, 1.31], "filled_percent": 100, "on_the_dopant_percent": 70, "on_its_neighbours_percent": 21, "can_hold_electrons": 2}, {"spin": "majority", "mean_eV": 1.7, "range_eV": [1.66, 1.73], "filled_percent": 100, "on_the_dopant_percent": 71, "on_its_neighbours_percent": 17, "can_hold_electrons": 1}], "dopant's_own_levels": [{"shell": "d", "lies": "in the gap", "spin": "majority", "mean_eV": 0.51, "range_eV": [0.49, 0.54], "filled_percent": 100, "on_the_dopant_percent": 76}, {"shell": "d", "lies": "in the gap", "spin": "majority", "mean_eV": 1.25, "range_eV": [1.22, 1.31], "filled_percent": 100, "on_the_dopant_percent": 70}, {"shell": "d", "lies": "in the gap", "spin": "majority", "mean_eV": 1.7, "range_eV": [1.66, 1.72], "filled_percent": 100, "on_the_dopant_percent": 71}], "energies_looked_at_eV": [-1.3, 5.5]}, "agreement": "The methods agree on the number of free carriers."}, "run_times": ["PBEsol relaxation of a doped cell in VASP, 14 runs (28 to 63 atoms): 425 to 1,523 s each on 8 vCPUs (AMD EPYC, Intel Xeon).", "r²SCAN relaxation of a doped cell in VASP, 4 runs (28 to 63 atoms): 3,314 to 8,049 s each on 32 vCPUs (AMD EPYC, Intel Xeon).", "r²SCAN relaxation of a doped cell in VASP, 2 runs (28 atoms): 1,338 to 2,513 s each on 16 vCPUs (AMD EPYC).", "r²SCAN bands of the doped cell in VASP (63 atoms): 2,311 s on 32 vCPUs (AMD EPYC).", "r²SCAN bands of the undoped cell in VASP (63 atoms): 956 s on 32 vCPUs (AMD EPYC).", "TASK bands of the doped cell in VASP (63 atoms): 1,861 s on 32 vCPUs (Intel Xeon).", "TASK bands of the undoped cell in VASP (63 atoms): 1,059 s on 32 vCPUs (AMD EPYC).", "LAK bands of the doped cell in VASP (63 atoms): 928 s on 32 vCPUs (AMD EPYC).", "LAK bands of the undoped cell in VASP (63 atoms): 660 s on 32 vCPUs (AMD EPYC).", "HSE06 bands of the doped cell in VASP (63 atoms): 15,117 s on 32 vCPUs (AMD EPYC).", "HSE06 bands of the undoped cell in VASP (63 atoms): 5,249 s on 32 vCPUs (AMD EPYC).", "r²SCAN stress of the doped cell in VASP (63 atoms): 1,377 s on 32 vCPUs (AMD EPYC).", "r²SCAN stress of the undoped cell in VASP (63 atoms): 613 s on 32 vCPUs (AMD EPYC)."]}